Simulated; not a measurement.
{"formula": "Rb2BeH4", "space_group": "Pnma", "property": "spin–orbit splittings at the band edges", "method": {"name": "r²SCAN with spin–orbit coupling", "program": "dft", "known_error": "In our tests on 11 semiconductors with no atom heavier than tellurium, r²SCAN's split-off energies were typically 5% under the measured ones (in Carrier and Wei, arXiv:cond-mat/0403409), while its gaps are usually too narrow, and its spin splittings have had only one test against measurement (Sakano et al., arXiv:1205.3005)."}, "notes": ["The bands, and so the gap, were made self-consistent with spin–orbit coupling, with no atom moved.", "The crystal has an inversion, which with time reversal keeps every level twofold, so no band's spins are split.", "Coordinates of k are in the reciprocal axes of the conventional cell.", "The remaining notes are on the crystal's structure and ground state.", "The gap in r²SCAN is typically 20 to 30% too narrow, by our tests."], "structure": {"cell": {"a": 7.934, "b": 5.773, "c": 10.103}, "sites": [["Rb", "4c", 0.0158, 0.25, 0.1823], ["Rb", "4c", 0.344, 0.25, 0.9033], ["Be", "4c", 0.2524, 0.25, 0.585], ["H", "4c", 0.1947, 0.25, 0.4473], ["H", "4c", 0.436, 0.25, 0.5946], ["H", "8d", 0.1862, 0.0438, 0.6504]], "relaxed_in": "r²SCAN", "starting_structure": "a guess, made by putting other elements into another crystal's structure, and relaxing or resizing it with learned potentials"}, "values": {"r²SCAN_gap_without_the_coupling_eV": 5.16, "r²SCAN_gap_with_the_coupling_eV": 5.16, "valence_top_at": "near k = (0, 0.17, 0.33)", "conduction_bottom_at": "near k = (0, 0.39, 0.01)", "valence_spin_splitting_meV": 0, "valence_spin_splitting_coefficient_α_eV_Å": 0, "conduction_spin_splitting_meV": 0, "conduction_spin_splitting_coefficient_α_eV_Å": 0}, "ground_state": {"method": "r²SCAN", "program": "dft", "energy_above_hull_meV_per_atom": 0, "magnetic_order": "none"}, "notes_on_the_results": {"notes": ["Without the coupling, neither edge is a threefold level that lies clear of the other bands, so no split-off energy is given."]}, "run_times": {"this_property": ["r²SCAN+SOC single point with band energies (28 atoms, 24 k-points, with a search for the band edges over many further k-points): 28 s on 16 vCPUs (AMD EPYC)."]}}